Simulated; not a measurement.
{"formula": "VFeIrPt", "space_group": "Pmmm", "property": "optical response and colour of a metal", "method": {"name": "r²SCAN", "program": "dft", "known_error": "In our tests on 21 metals, its reflectance near 633 nm missed the measured one by 4 percentage points in the median, but by 19 to 28 in copper, TiN and AuAl₂, and in an earlier test by 38 in VN."}, "notes": ["The spectrum is that of independent particles, without local fields or spin–orbit coupling. The free electrons' damping isn't calculated, but taken as 0.1 eV. The transitions between bands are smeared by 0.1 eV, and their lifetimes, which would smooth peaks and dips, are left out.", "A reflectance is a flat surface's at normal incidence, and the colour is that of its mirror reflection in daylight. They and ε are means over polarisations. The film is free-standing and has that mean ε, and the sunlight is AM1.5G. The sphere is far smaller than the wavelength, and a value for a range is a mean over photon energy.", "These are the figures of the magnetic order that is given, and can change much with that order. The plasma energy and colour can be far off if the moments are false.", "The lowest plasmon is taken as the first energy at which ε₁ rises through zero with an ε₂ under 2, or under 5 if that zero is sharp.", "The remaining notes are on the crystal's structure and ground state.", "r²SCAN puts the magnetic metals Cr, Fe and Co too low in energy beside many of their compounds, so one that has been made can seem unstable, most of all where that element is among its competing phases.", "r²SCAN can give a metal moments that are too large, or that the real one lacks, and can choose the wrong order."], "values": {"unscreened_plasma_energy_of_free_electrons_eV": 4.48, "least_unscreened_plasma_energy_over_polarisations_eV": 3.97, "polarisation_of_plasmon_and_onset": "along c", "lowest_plasmon_eV": null, "interband_onset_eV": null, "reflectance_percent": {"450 nm": 65, "550 nm": 64, "633 nm": 64, "650 nm": 63}, "permittivity_at_633_nm": {"ε1": 9.8, "ε2": 46}, "interband_ε2": {"0.5 eV": 40, "0.75 eV": 36, "1 eV": 34, "1.25 eV": 30, "1.5 eV": 36, "2 eV": 46, "3 eV": 27, "5 eV": 8.5}, "colour_CIELAB": {"L*": 84, "a*": 0, "b*": -1, "C*": 1}, "sunlight_absorbed_by_an_opaque_piece_percent": 38, "daylight_through_a_10_nm_film_percent": 9, "width_of_hyperbolic_range_eV": 0.0, "absorption_of_a_small_sphere_in_water_um2_per_um3": {"400 to 700 nm": 7.3, "700 to 1350 nm": 2.8}, "mean_interband_ε2_from_800_to_2500_nm": 34}, "structure": {"cell": {"a": 3.693, "b": 3.824, "c": 3.896}, "sites": [["V", "1a", 0, 0, 0], ["Fe", "1g", 0, 0.5, 0.5], ["Ir", "1f", 0.5, 0.5, 0], ["Pt", "1d", 0.5, 0, 0.5]], "relaxed_in": "r²SCAN", "starting_structure": "a calculated one from the Alexandria database"}, "ground_state": {"method": "r²SCAN", "program": "dft", "energy_above_hull_meV_per_atom": 11, "magnetic_order": "ferrimagnetic"}, "notes_on_the_results": {"notes": ["The free electrons' plasma energy is 4.48 eV (4.0 along a, 4.6 along b and 4.8 along c). The plasmon is given for light polarised along c, where the crystal conducts best. That polarisation's ε₁ first rises through zero at 0.74 eV, but with an ε₂ of 44 that is too damped to count as a plasmon. That polarisation has no plasmon up to 24 eV.", "Up to 8 eV, the mean ε₂ of the transitions between bands has a local peak of 46 at 2.0 eV. For light polarised along c, the ε₂ of the transitions between bands is already over 1 at 0.3 eV, the lowest energy that is looked at, so no onset is given.", "At 633 nm, depending on the polarisation, it reflects 66% along a, 62% along b and 63% along c, a contrast of 4 points.", "The absorption of a small sphere of it in water has no strong, clear peak between 0.5 and 5 eV, but rises to 60 μm² per μm³ by 5 eV. The sphere's plasmon needs ε₁ near −3.5 and a small ε₂.", "From 2.20 eV to 2.44 eV, ε₁ is negative for one polarisation and positive for another, and that is the widest of several such stretches. But to count as hyperbolic it has to be larger in size than ε₂ in both, and no such range is 0.05 eV wide. Within that stretch it comes nearest at 2.27 eV, where ε is −4.6 + 50i along a, 3.5 + 38i along b and 1.6 + 35i along c."]}, "run_times": {"this_property": ["r²SCAN single point with independent-particle optics (4 atoms, 3,744 k-points, 1,872-point k-mesh for the optics, 72 bands, k·p interpolation between the k-points, spin-polarised): 41 s on 16 vCPUs (AMD EPYC)."]}}